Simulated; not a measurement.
{"formula": "TaNi2Ru", "space_group": "P4/mmm", "property": "magnetic moments under pressure", "method": {"name": "r²SCAN, from cells of slightly less and more volume with the shape and atoms relaxed, at 0 K", "program": "dft", "known_error": "In our tests of r²SCAN on three strongly magnetic metals, the net moment's fall with pressure was within 12% of the measured one in two of them, but three times too small in YFe₂, and in 29 crystals whose d ln m/d ln V was 1 or more, another meta-GGA found no magnetic order in half, and typically differed by a factor of two in the rest."}, "notes": ["The values leave out spin–orbit coupling."], "caution": "The crystal's structure or ground state is in some doubt; see the notes after the results.", "structure": {"cell": {"a": 3.67, "c": 3.826}, "sites": [["Ta", "1a", 0, 0, 0], ["Ni", "2e", 0, 0.5, 0.5], ["Ru", "1c", 0.5, 0.5, 0]], "relaxed_in": "r²SCAN", "starting_structure": "a calculated one, made by putting other elements into a structure from the Materials Project or the Crystallography Open Database and relaxing it with the learned potential PET-OMat"}, "values": {"log_moment_slope_with_log_volume": 5.49, "hydrostatic_bulk_modulus_GPa": 253}, "ground_state": {"method": "r²SCAN", "program": "dft", "energy_above_hull_meV_per_atom": 0, "magnetic_order": "ferromagnetic", "kind_of_order_is_decided_in_this_method": false}, "notes_on_the_results": {"notes": ["With 2% less and more volume (steps of 0.02 in ln V), and the shape and atoms relaxed, in the same magnetic order, the pressure changes by +5.29 and −4.83 GPa, which is a bulk modulus of 253 GPa. Each 1% of volume changes a by 0.27% and c by 0.46%.", "The integral of the spin density's size, which is 0.22 μB per atom, changes by −11.16% when squeezed and by +10.81% when stretched, so d ln m/d ln V is 5.49. The net moment changes by −0.050 and +0.045 μB per formula unit.", "The remaining notes are on the crystal's structure and ground state.", "The magnetic order is undecided, since the lowest states are too close to rank with confidence. DFT often gives a metal weak moments that the real one lacks, so this one's may not be real."]}, "run_times": {"this_property": ["r²SCAN relaxation in a fixed cell, 7 runs (4 atoms, 3,888 k-points, spin-polarised, 1 step): 12 to 14 s each on 16 vCPUs (AMD EPYC), summing to 95 s."]}}